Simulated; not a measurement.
{"formula": "La2MnAuN", "space_group": "P4/mmm", "property": "magnetocrystalline anisotropy and orbital moments", "method": {"name": "r²SCAN with spin–orbit coupling, in the projected form, by second variation, summed by tetrahedra", "program": "dft", "known_error": "On 20 ferromagnetic metals in our tests, given their measured structures and orders, it had the measured easy direction for 16 and the anisotropy constant within a factor of two for 10, but another order can reverse its sign. r²SCAN has no unique form for spins that can tilt. On 60 random magnets with small cells, in the DFT code but with smearing, older PAW data and coarser k-meshes, the spin–orbit part in its multicollinear form, which we trust less, differed from the projected form's by a median of 21%, and had the other sign for 6. In the projected form, second variation came within 10% of self-consistent runs for 56 of the 58 of those that had both."}, "notes": ["The anisotropy is for 0 K, and includes the dipolar energy. We haven't tested the orbital moments against measurements.", "The remaining notes are on the crystal's structure and ground state.", "r²SCAN can give a metal moments that are too large, or that the real one lacks, and can choose the wrong order."], "caution": "Some of these results are doubtful; see the notes after them.", "structure": {"cell": {"a": 5.293, "c": 3.826}, "sites": [["La", "2e", 0, 0.5, 0.5], ["Mn", "1a", 0, 0, 0], ["Au", "1c", 0.5, 0.5, 0], ["N", "1b", 0, 0, 0.5]], "relaxed_in": "r²SCAN", "starting_structure": "a calculated one from the Alexandria database"}, "values": {"anisotropy_constant_MJ_per_m3": 0.51, "anisotropy_energy_meV_per_magnetic_atom": 0.34, "easy_axis": "c", "hard_axis": "[1 −1 0]", "direction_is_clear_of_the_k_point_error": true, "orbital_moments_μB": {"spins along c": {"Mn": -0.021, "Au": -0.004}, "spins along [110]": {"Mn": 0.006, "Au": 0.0}}}, "ground_state": {"method": "r²SCAN", "program": "dft", "energy_above_hull_meV_per_atom": 30, "magnetic_order": "antiferromagnetic"}, "notes_on_the_results": {"notes": ["In the calculated order, spins are opposed in all of the Mn–Mn pairs at 3.83 Å and in half at 5.29 Å. The real crystal's pattern can be another.", "Spin–orbit coupling is added to the collinear state by second variation. In r²SCAN the spin moments within atomic spheres are Mn ±2.97 μB.", "The easiest direction is c. Spins along [110] cost 0.340 meV per magnetic atom more, and along [1 −1 0], the hardest, 0.452. The barrier between the first two is K = 0.51 MJ/m³, to within about 0.24 from the k-points and how they are summed. The order has less symmetry than the crystal, and this is for the domain whose spins are reversed by the shortest step along [1 −1 0] and kept by that along [110].", "In meV per magnetic atom, the energy along [110] less that along c is made of +0.046 from spin–orbit coupling in second variation with smearing, +0.317 from removing the smearing and −0.023 from the dipolar fields between the atoms (without a sample's shape). Half the change in each element's spin–orbit energy is La +0.095, Mn −0.555, Au +0.396, N +0.001. That splits what two elements cause together equally between them, and would add up to the first part if second order were exact. Here the shares add up to −0.064, which is far from it, so they are at best a rough guide to which element causes the anisotropy.", "Orbital moments are means over a site's atoms, projected on orthogonalised (Löwdin) atomic orbitals, in second variation, and positive where parallel to the atom's spin.", "The elements' parts nearly cancel, so second variation may be far off a self-consistent result.", "The dipolar part is summed over the spin density of the run without spin–orbit coupling. It leaves out each atom's field on itself, taking an atom to be all the points that lie nearest to it. With touching spheres as the atoms, it would be −0.055 meV per magnetic atom, in place of −0.023.", "In its projected form, r²SCAN sees the spin density only along the direction that is being tested, so a tilt of the spins away from that direction has no exchange field.", "By the DFT code's own check, second variation's spin–orbit part may be off even in sign, through terms of higher order in the coupling or too coarse a k-mesh.", "The finest k-mesh has 2,430 points. The directions' energies are summed on it by tetrahedra, which have no smearing but converge more slowly with the k-mesh. The density, the spin and orbital moments and the elements' shares have a Gaussian smearing of 0.1 eV. The PAW data and the cutoff, of 561 eV, are the defaults of the DFT code.", "The remaining notes are on the crystal's structure and ground state.", "In its magnetic order, a distortion strains the crystal by up to 0.8% and shifts atoms by up to 0.02 Å, which is averaged out in the structure that is given."]}, "run_times": {"this_property": ["r²SCAN single point (20 atoms, 90 k-points, spin-polarised): 46 s on 8 vCPUs (Intel Xeon).", "NumPy and SciPy, dipolar sum over the spin density: 11 s on 8 vCPUs (Intel Xeon).", "r²SCAN single point with force-theorem magnetic anisotropy, continued from the converged state, 2 runs (20 atoms, 90 k-points, spin-polarised): 8.4 min (720-point k-mesh for the non-self-consistent bands) and 15 min (2,430-point k-mesh for the non-self-consistent bands) on 8 vCPUs (Intel Xeon).", "Together these used 3.3 vCPU-hours."]}}